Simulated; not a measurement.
{"formula": "Pt4BiP", "space_group": "C2/m", "property": "Bader charges", "method": {"name": "r²SCAN, with Bader's analysis of the density", "program": "our DFT code", "known_error": "In our tests on over 100 crystals, our DFT code's and VASP's mean charges of an element differed by 0.01 e in the median, and by about 0.3 e at most, in perchlorates, where our DFT code's match a calculation with all the electrons."}, "notes": ["Sites are numbered by element in the order of the structure's list, and are given only where an element's atoms differ by 0.05 e or more.", "A Bader charge is not an oxidation state: in a salt it's usually smaller, and in an alloy it also counts how the atoms share the space.", "Our own script averages the atoms' charges, and gives any maximum of the density on a bond between two like atoms of a non-metal or metalloid to those atoms.", "Electrons between the atoms, as in an electride, count as an atom's unless the density has a maximum there.", "The values leave out spin–orbit coupling."], "values": {"mean_charges_e": {"Pt": -0.34, "Bi": 0.96, "P": 0.41}, "charges_of_unlike_sites_e": {"Pt1": -0.32, "Pt2": -0.37, "Pt3": -0.34}, "mean_basin_volumes_Å3": {"Pt": 18.4, "Bi": 20.3, "P": 11.8}}, "structure": {"cell": {"a": 10.467, "b": 5.771, "c": 7.654, "beta": 113.67}, "sites": [["Pt", "4g", 0, 0.2434, 0], ["Pt", "4i", 0.2536, 0, 0.247], ["Pt", "8j", 0.1024, 0.2408, 0.4148], ["Bi", "4i", 0.1802, 0, 0.7828], ["P", "4i", 0.4541, 0, 0.2058]], "relaxed_in": "r²SCAN", "starting_structure": "a calculated one from the Alexandria database"}, "ground_state": {"method": "r²SCAN", "program": "our DFT code", "energy_above_hull_meV_per_atom": 75, "magnetic_order": "none"}, "run_times": {"this_property": ["Our DFT code, r²SCAN single point with Bader charges (12 atoms, 486 k-points): 34 s on 16 vCPUs (Intel Xeon)."]}}